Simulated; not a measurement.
{"title": "HF breaking the Si–N back bond (to *NH) of (*N)₂(*NH)SiCl, on β-Si₃N₄(0001) with 6.0 Cl and 6.0 NH per nm²", "sort": "cleavage of a back bond", "process": "chemical etching, by neutral molecules or atoms in a vacuum, with no ions, light or solvent", "equation": "(*N)₂(*NH)SiCl + HF(g) → (*N)₂SiClF + *NH₂", "notation": "A star marks an atom that is bound to the rest of the solid, a dot a dangling bond, and (g) one molecule or atom in the gas.", "surface": "β-Si₃N₄(0001) with 6.0 Cl and 6.0 NH per nm².", "molecules": ["HF, hydrogen fluoride"], "series": [{"series": "A molecule breaks one of a surface atom's bonds (the proton's relay: none; the surface: β-Si₃N₄(0001) with 6.0 Cl and 6.0 NH per nm²; the site: 1; the bond: to *NH (a back bond); the atom's end groups: Cl; the atom's bonds to the solid: 3)", "what_changes": "the etchant", "here": "HF"}, {"series": "A molecule breaks one of a surface atom's bonds (the etchant: HF; the surface: β-Si₃N₄(0001) with 6.0 Cl and 6.0 NH per nm²; the site: 1; the bond: to *NH (a back bond); the atom's end groups: Cl; the atom's bonds to the solid: 3)", "what_changes": "the proton's relay", "here": "none"}, {"series": "A molecule breaks one of a surface atom's bonds (the etchant: HF; the proton's relay: none; the surface: β-Si₃N₄(0001) with 6.0 Cl and 6.0 NH per nm²; the site: 1; the atom's end groups: Cl; the atom's bonds to the solid: 3; the kind of bond: one to the solid)", "what_changes": "the bond", "here": "to *NH (a back bond)"}, {"series": "A molecule breaks one of a surface atom's bonds (the etchant: HF; the proton's relay: none; the atom's end groups: Cl; the atom's bonds to the solid: 3; the kind of bond: one to the solid)", "what_changes": "the surface and its site, and where an atom has unlike bonds the one that breaks", "here": "β-Si₃N₄(0001) with 6.0 Cl and 6.0 NH per nm²; site 1; (*N)₂(*NH)SiCl; bond to *NH (a back bond)"}, {"series": "A molecule breaks one of a surface atom's bonds (the etchant: HF; the proton's relay: none; the surface: β-Si₃N₄(0001) with 6.0 Cl and 6.0 NH per nm²; the site: 1; the atom's end groups at first: Cl; the kind of bond: one to the solid; the earlier steps' gas: HCl)", "what_changes": "the number of earlier steps on that atom, and where an atom has unlike bonds the one that breaks", "here": "0, (*N)₂(*NH)SiCl, bond to *NH (a back bond)"}], "method": {"slab": "The slab was cut from the bulk crystal, with five atomic planes. Its lowest layers are held at the bulk's places, and their cut bonds are capped with H. Its top was annealed with the learned potential PET-MAD-S 1.6, and r²SCAN+rVV10 then chose among several forms. For this record DFT relaxed all but the 60 held atoms of the slab's 141 (Si₄₅N₆₀H₂₇Cl₉), in a periodic cell of 13.16 by 13.16 Å at 120° (1.50 nm²) that is 25 Å high. The cell's sides and the held atoms' places were set beforehand, with our DFT code, another plane-wave PAW code.", "dft": "Plane-wave PAW DFT in VASP 6.6.1, with a cutoff of 500 eV, the Γ point alone, Gaussian smearing of 0.01 eV and a dipole correction. Each gas is one molecule in a box, at the same cutoff. The PAW datasets are VASP's Cl_h, F_GW_new, H_GW, N_GW_new and Si, whose projectors are applied in real space on slabs. Structures were converged on r²SCAN+rVV10's own forces, to 0.03 eV/Å unless a doubt says otherwise, by our optimiser, in which a learned potential only chooses the next point. Each energy is then a single point from a fresh start, with its total moment held at a whole number. Where a closed shell on a slab had orbitals that polarise easily, or a narrow gap, a start with opposed moments was tried too, and a triplet if that won, if the gap was narrow or, in r²SCAN+rVV10, if one atom had filled and empty levels close together. A molecule with a small gap was tried at other total moments. Other methods began from r²SCAN+rVV10's moments, and on a slab kept an open shell's total. The lowest state is given, and that search can miss a lower one. The values in HSE06-D3(BJ), rev-vdW-DF2 and RPBE are such single points on r²SCAN+rVV10's structures, and not those methods' own minima or saddles. RPBE has no dispersion term, so can put a state that dispersion binds, as it does a large adsorbed molecule, far too high. Short launches in RPBE start each run, seed its spins, and print the charges of r²SCAN+rVV10's orbitals, which they then hold still. Their energies and forces, of which VASP can warn, aren't used. HSE06's exact exchange is on VASP's coarser grid (PRECFOCK = Fast), which by an estimate puts about 1% of such cases off by 0.02 to 0.05 eV, or over 10% of a small value.", "search": "Paths were searched with the potential PET-MAD (PET-MAD-S 1.6, learned from r²SCAN without spin), with D3(BJ) added. From 1 choice of reacting atoms it relaxed 96 poses with the bonds half made, tried to climb from 5 of them to saddles, and drove the bonds from 26 other starts, and found 31 paths, repeats included. 3 of the lowest paths were then tried in DFT. The record gives one that runs downhill from the gas if there is one, and otherwise the lowest, preferring those without side reactions. Each saddle has a negative curvature in DFT, and was followed down on both sides. A lower path, or another reaction altogether, may exist. Any barrier between the gas and the path's start wasn't searched for in DFT. Beside those counts, a second search from 22 new starts, with another learned potential, offered DFT no further path. The lowest product was also sought by a second search, from new starts.", "clusters": "A value “on a cluster” is the slab's in HSE06-D3(BJ), plus the named method's less HSE06-D3(BJ)'s on H9ClFN3Si2, which is cut from each structure around the reacting atoms, with H on its 7 cut bonds. A gas is its own cluster. Those runs are PySCF's, all-electron and scalar-relativistic (X2C), with density fitting and no counterpoise correction. The functionals are in x2c-TZVPPall with added diffuse functions, and the VV10 and rVV10 terms are evaluated on densities that were converged without them. CCSD(T) is on restricted Hartree–Fock orbitals in x2c-TZVPPall, with a frozen core, and without the empty natural orbitals that MP2 and HSE06 hardly fill. MP2 adds those orbitals and the step to x2c-QZVPPall with diffuse functions, without extrapolating. Whatever the cluster leaves out, such as most of a molecule's binding by dispersion, stays the hybrid's. In six steps of deposition, ωB97M-V's values on a cluster lay a mean 0.07 eV (6%) from its values on the whole slab in our DFT code, mostly binding more, and 0.19 eV (25%) for one adsorption.", "zero_point_terms": "They are harmonic, from the vibrations of 9 atoms at and around the reacting bonds, with all the others held. DFT's are from central differences of 0.03 Å, which soften the turning of an X–H, so that a free H₂'s or HF's reads up to about 200i cm⁻¹. "}, "known_errors": ["Where 17 saddles from the same search were set against experiments, mostly for small molecules on silicon and metals, r²SCAN+rVV10's energy from the gas was off by 0.38 eV on average (70% of their mean size), and too low in 16. Against seven measured activation energies of eliminations from silanes, halodisilanes and germanes in the gas, r²SCAN+rVV10 with zero-point terms was off by 0.18 eV on average (8%), and missed our mark on the changes between like reactions (0.28 eV off, or about 100% of their mean size). On those molecules ωB97M-V (7%) and CCSD(T) (5%) met our marks. The highest step of one atom's removal didn't predict the measured activation energies of eight whole etches of Si and SiO₂, and missed our mark. Three of those, all by halogens or their atoms, had a stage for which no path to a stable product was found, and the other five were off by 0.8 eV on average (about 80%). These checks, and any counts of repeated searches, are from calculations in our DFT code, another code. The quickest 26 of 28 steps that were searched afresh in both codes had the same sort of outcome, though in one a search found only a part of the path. Their r²SCAN+rVV10 barriers and other energies differed by a mean 0.018 eV (under 2%), and by at most 0.05 eV but for two reaction energies (0.13 and 0.28 eV), whose searches probably found different products. The other 2 weren't compared.", "In a random 44 steps with a whole barrier, a harder search from another seed moved that by a mean 0.04 eV (3%), and lowered no highest saddle by over 0.05 eV, but in two it found only a barrier 0.3 or 0.5 eV (5 or 48%) higher. Of eight with a partial or stray path, it lowered one by 1.05 eV (75% of those barriers' mean). Of 11 with no barrier, it gave a saddle in one. ", "Energies are electronic ones, extrapolated to no smearing, with no zero-point, thermal or entropy terms and no spin–orbit coupling. They hold for this slab and coverage, and the slab's size wasn't varied for this case."], "reacting_bonds": {"mechanism_searched": "The reacting Si atom gains F, and the N atom from which it parts gains H.", "site_and_mechanism": "directly", "bonds_to_form": ["Si85–F142", "N99–H143"], "bonds_to_break": ["F142–H143", "Si85–N99"]}, "outcome": "The path reached no stable product. The atoms had to be dragged into the product's bonding, and fell out of it when they were let go. Any saddle among the states only leads to an intermediate on the way. But a separate search did find a product that holds, to which no path is given. Its path passes a lower adduct in which the bond stays as a dative one (intermediate 1), and like steps that are written as additions stop at that adduct.", "values": [{"quantity": "barrier", "definition": "The path reached no stable product, so the barrier is unknown.", "eV": null}, {"quantity": "adsorption energy", "definition": "The energy of the adsorbed complex less that of the reactants apart. It's negative where the gas binds, before it reacts. Only places near the reacting sites were searched.", "eV": {"r²SCAN+rVV10": -0.17, "CCSD(T) on a cluster": -0.12, "HSE06-D3(BJ)": -0.14, "rev-vdW-DF2": -0.14, "RPBE": 0.0, "ωB97M-V on a cluster": -0.14}, "agreement": "The slab's 3 methods with dispersion agree on the sign, and span 0.03 eV, or 18% of r²SCAN+rVV10's value.", "zero_point_term_to_add_eV": {"r²SCAN+rVV10": 0.03}}, {"quantity": "reaction energy to the lowest product found", "definition": "The same equation's energy, to the lowest product of a separate search over sites and conformers, which a learned potential proposed and DFT relaxed. No path to that product was calculated. Its route or site: directly. In it Si85 is bonded to F142, N94, N79, N100 and Cl133; N99 is bonded to H132, H143 and Si72; F142 is bonded to Si85; H143 is bonded to N99. The lowest product also has Si85–N100 formed, which its energy includes.", "eV": {"r²SCAN+rVV10": 1.3, "HSE06-D3(BJ)": 1.44, "rev-vdW-DF2": 1.24, "RPBE": 1.77}, "agreement": "The slab's 3 methods with dispersion agree on the sign, and span 0.20 eV, or 15% of r²SCAN+rVV10's value. RPBE, without dispersion, has the same sign as r²SCAN+rVV10."}], "notes": ["No rate is given, since the barrier or the vibrations that were calculated don't support one."], "states": {"about": "All of these are r²SCAN+rVV10's, unless a key names another method. An atom's number is its place in the cell, and a bonded neighbour is any atom within about 1.3 times the sum of the covalent radii, which at a saddle can be a mere contact. Energies count from the surface before the step, with any arriving gas far away. An imaginary wavenumber is from DFT's curvature along a direction that the optimiser's model gave, so its size is roughly a lower limit. Stiff vibrations are the harmonic ones above 1300 cm⁻¹, of the atoms around the reacting bonds alone. A slab's gap and edges are those of the whole thin slab at its k-points, surface states and underside included, so they aren't the material's own. Where a molecule has no bound empty level, its LUMO is a state of its box. The dipole is the whole cell's, and is positive where its positive end is on top. Bader's charges are from VASP's smooth valence density, in basins that critic2 found, and in tests lay up to 0.23 e from those of our DFT code (about 6% of Si's, and 10% of H's). ", "in_order": [{"state": "the surface before the step", "is": "a minimum", "lengths_Å": {"Si85–N99": 1.69}, "stiff_vibrations_per_cm": [3522], "bonded_neighbours_Å": {"Si85": "N99 1.69, N94 1.71, N79 1.73, Cl133 2.07", "N99": "H132 1.01, Si85 1.69, Si72 1.70"}, "bader_charges_e": {"Si85": 3.06, "N99": -2.02}, "gap_eV": {"r²SCAN+rVV10": 4.57, "HSE06-D3(BJ)": 4.97}, "band_edges_from_the_vacuum_eV": {"r²SCAN+rVV10": {"highest_filled": -6.42, "lowest_empty": -1.85}, "HSE06-D3(BJ)": {"highest_filled": -7.06, "lowest_empty": -2.09}}, "dipole_e_Å": -1.08, "angles_deg": {"Si85–N99–Si72": 129}}, {"state": "the arriving gas", "is": "a molecule of HF", "lengths_Å": {"F142–H143": 0.92}, "stiff_vibrations_per_cm": [4055], "bonded_neighbours_Å": {"F142": "H143 0.92", "H143": "F142 0.92"}, "bader_charges_e": {"F142": -0.77, "H143": 0.77}, "homo_lumo_gap_eV": {"r²SCAN+rVV10": 9.72, "HSE06-D3(BJ)": 10.73}}, {"state": "the adsorbed complex", "is": "a minimum off the path, the lowest that was found with the gas whole, which may lie at another site", "energy_eV": -0.17, "lengths_Å": {"F142–H143": 0.93, "H143–Cl133": 2.56, "H143–Cl137": 2.88}, "stiff_vibrations_per_cm": [3519, 3963], "bonded_neighbours_Å": {"Cl133": "Si85 2.08", "Cl137": "Si89 2.07", "F142": "H143 0.93", "H143": "F142 0.93"}, "bader_charges_e": {"Cl133": -0.76, "Cl137": -0.76, "F142": -0.8, "H143": 0.78, "sum over the atoms from the gas": -0.02}, "gap_eV": {"r²SCAN+rVV10": 4.58, "HSE06-D3(BJ)": 4.98}, "dipole_e_Å": -1.41}, {"state": "the path's start", "is": "a minimum", "energy_eV": 0.39, "lengths_Å": {"Si85–F142": 3.0, "N99–H143": 1.63, "F142–H143": 0.96, "Si85–N99": 1.73}}, {"state": "the saddle", "is": "a saddle", "energy_eV": 0.95, "lengths_Å": {"Si85–F142": 2.17, "N99–H143": 1.12, "F142–H143": 1.33, "Si85–N99": 1.8}, "angles_deg": {"H143–F142–Si85": 67, "N99–Si85–F142": 69, "F142–H143–N99": 134, "Si85–N99–H143": 85}, "imaginary_wavenumber_per_cm": 436, "stiff_vibrations_per_cm": [1428, 2176, 3405], "bonded_neighbours_Å": {"Si85": "N79 1.73, N94 1.75, N99 1.80, Cl133 2.08, F142 2.17", "N99": "H132 1.02, H143 1.12, Si72 1.78, Si85 1.80", "F142": "Si85 2.17", "H143": "N99 1.12"}, "bader_charges_e": {"Si85": 3.05, "N99": -1.89, "F142": -0.81, "H143": 0.59, "sum over the atoms from the gas": -0.22}, "gap_eV": {"r²SCAN+rVV10": 4.56, "HSE06-D3(BJ)": 4.98}, "dipole_e_Å": -1.14}, {"state": "intermediate 1", "is": "a minimum", "energy_eV": 0.45, "lengths_Å": {"Si85–F142": 1.69, "N99–H143": 1.03, "F142–H143": 1.99, "Si85–N99": 1.87}}, {"state": "the path's end", "is": "no minimum, but the point to which the atoms were dragged", "energy_eV": 1.18, "lengths_Å": {"Si85–F142": 1.63, "N99–H143": 1.01, "F142–H143": 2.0, "Si85–N99": 2.5}}]}, "structures": {"about": "Positions in Å of the reacting groups and the atoms that hold them, with the vacuum along +z. The minima and saddles are r²SCAN+rVV10's. The slab is periodic in its plane, so two bonded atoms may be printed a cell apart.", "the path's start": "Si72 -1.15 2.40 11.57; N79 1.98 1.38 11.56; Si85 1.62 2.26 12.99; N94 2.20 3.85 13.03; N99 -0.11 2.35 12.97; H132 -0.51 2.87 13.75; Cl133 2.27 1.45 14.78; F142 -0.04 -0.02 14.03; H143 -0.16 0.86 13.65", "the saddle": "Si72 -1.21 2.45 11.52; N79 1.97 1.36 11.56; Si85 1.53 2.10 13.06; N94 2.14 3.74 13.04; N99 -0.23 2.49 13.00; H132 -0.54 3.22 13.65; Cl133 2.30 1.48 14.88; F142 0.32 0.34 13.41; H143 -0.38 1.47 13.43"}, "notes_on_the_results": {"doubts": ["The crystal's own narrow channels run straight through the slab, to its held back. Its lowest empty level lies at its back."]}, "run_times": ["search for the lowest product with the learned potential PET-MAD and D3(BJ) (143 atoms): 551 s on 16 vCPUs (AMD EPYC).", "search for the step's paths with the learned potential PET-MAD and D3(BJ) (143 atoms): 5,055 s on 16 vCPUs (AMD EPYC).", "starts for a second search with the learned potential PET-MAD and D3(BJ) (143 atoms): 432 s on 8 vCPUs (AMD EPYC).", "searches for saddles and their ends with a learned potential, and not DFT (143 atoms): 91 s on one shared H100.", "first guesses at the step's saddles with the learned potential PET-MAD and D3(BJ) (143 atoms): 407 s on 16 vCPUs (Intel Xeon).", "relaxations with a learned potential, and not DFT (143 atoms): 44 s on one shared H100.", "checks of the proposed structures with the learned potential PET-MAD and D3(BJ) (143 atoms): 19 s on 8 vCPUs (Intel Xeon).", "single points of a molecule or a capped cluster in HSE06-D3(BJ), ωB97M-V, r²SCAN+rVV10, in a triple-zeta basis, in PySCF, 4 runs (2 to 16 atoms): 10 to 100 s each on 8 vCPUs (AMD EPYC).", "CCSD(T) of a molecule or a capped cluster in a triple-zeta basis, with MP2 in a quadruple-zeta one, in PySCF, 2 runs (2 to 14 atoms): 10 to 169 s each on 8 vCPUs (AMD EPYC).", "CCSD(T) of a molecule or a capped cluster in a triple-zeta basis, with MP2 in a quadruple-zeta one, in PySCF, 2 runs (16 atoms): 193 to 260 s each on 16 vCPUs (AMD EPYC, Intel Xeon)."]}